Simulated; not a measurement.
{"formula": "Zr2CoPt3Si4", "space_group": "P-4m2", "property": "plasma frequency and Fermi velocity", "method": {"name": "r²SCAN", "program": "The DFT code and BoltzTraP2 26.3.1", "known_error": "In our tests on 28 metals, its plasma frequencies missed the measured ones by 13% in the median and were mostly too high, most of all in the magnets Fe and FeSn, at 1.7 and 2.6 times the measured."}, "notes": ["BoltzTraP2 interpolated the bands from 2052 irreducible k-points. The sums over the Fermi surface are at 300 K, without spin–orbit coupling, averaged over magnetic domains. The plasma frequency is Drude's, unscreened. All electrons are taken to have one mean free path λ, which isn't calculated. Correlations that make electrons heavier are left out.", "These are the figures of the magnetic order that is given, and can change much with that order.", "The remaining notes are on the crystal's structure and ground state.", "r²SCAN puts the magnetic metals Cr, Fe and Co too low in energy beside many of their compounds, so one that has been made can seem unstable, most of all where that element is among its competing phases.", "r²SCAN can give a metal moments that are too large, or that the real one lacks, and can choose the wrong order."], "values": {"plasma_frequency_eV": 2.22, "rms_fermi_velocity_1e5_m_per_s": 4.57, "resistivity_times_mean_free_path_1e-16_ohm_m2": 47.9, "lowest_plasma_frequency_eV": 1.46, "highest_plasma_frequency_eV": 2.51, "resistivity_times_mean_free_path_along_best_axis_1e-16_ohm_m2": 37.1, "resistivity_times_mean_free_path_along_worst_axis_1e-16_ohm_m2": 115}, "structure": {"cell": {"a": 3.821, "c": 10.63}, "sites": [["Zr", "2g", 0, 0.5, 0.2184], ["Co", "1a", 0, 0, 0], ["Pt", "1b", 0.5, 0.5, 0], ["Pt", "2g", 0, 0.5, 0.6412], ["Si", "1c", 0.5, 0.5, 0.5], ["Si", "1d", 0, 0, 0.5], ["Si", "2g", 0, 0.5, 0.8644]], "relaxed_in": "r²SCAN", "starting_structure": "a calculated one from the Alexandria database"}, "ground_state": {"method": "r²SCAN", "program": "dft", "energy_above_hull_meV_per_atom": 26, "magnetic_order": "antiferromagnetic"}, "notes_on_the_results": {"notes": ["The plasma frequency is 2.51 eV in the ab plane and 1.46 along c, with a root mean square of 2.22. On their own k-mesh, these sums have 0.14 states per eV and atom at the Fermi level.", "The resistivity times λ is 37.1 × 10⁻¹⁶ Ω m² in the ab plane and 115 along c, with a harmonic mean of 47.9."]}, "run_times": {"this_property": ["r²SCAN single point with band energies, 14 runs (20 atoms, 400 k-points, spin-polarised): from 80 s (bands at 56 k-points) to 3.3 min (bands at 320 k-points) on 16 vCPUs, summing to 33 min.", "BoltzTraP2, band interpolation and Boltzmann transport, 5 runs (20 atoms): from 3 s (14 bands, 56 irreducible k-points) to 29 s (16 bands, 2,052 irreducible k-points) on 4 vCPUs (AMD EPYC), summing to 49 s.", "Together these used 8.8 vCPU-hours."]}}